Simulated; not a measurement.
{"series": "A free film of rhombohedral (R3) HfO2 with (111) faces, 5 layers of cations thick, bare", "what_changes": "the strain", "about": "These values are gathered from the members' own records, and the series may have further members that aren't given here. A pair of members is compared in the methods that have both. The methods disagree on it if two put it in opposite orders, each by more than any stated margin, and it's otherwise too close to tell if one is within that margin. Signs are counted likewise. A percentage is null where the mean size is within the margin. Agreement between methods doesn't show that they're right.", "quantities": [{"quantity": "the film's energy over the compound's usual crystal, in meV per cation", "methods_and_checks": ["Single points, in VASP unless another code is named, on r²SCAN+rVV10 structures that the learned potential PET-MAD searched, at 0 K with static nuclei. One-shot HSE06 is HSE06's energy and levels on r²SCAN+rVV10's orbitals, without self-consistency. r²SCAN+rVV10's bare surface energies, as means over Wulff shapes, against 17 measured on oxides, nearly all by calorimetry on powders: 28% off on average (our mark is 25%), and 7 are too large in size; the changes between them are 79% off (mark 50%), and 37 of 49 go the right way. This missed our marks. The measurements disagree too: monoclinic ZrO2 has 3.45 J/m² by its heat of solution (Radha et al., 2009), and 1.93 by that of adsorbing water (Drazin and Castro, 2015). r²SCAN+rVV10's shifts of the outer atoms, against 18 from diffraction on TiO2, Al2O3, MgO and ZnO: 64% off on average (our mark is 40%), and 12 are too large in size; 16 of 18 have the right sign. This missed our marks. A search with twice the effort, from another seed, found a lower form, by over 0.02 J/m², in 0 of 40 bare films that keep their phase. The largest gain was 0.00 J/m², or 0% of their mean surface energy. The records give the forms so found, but a film with no such start may have missed as much."], "members": [{"member": "at -1.5% biaxial strain", "note": "It has left its phase, as it was cut, and its middle fits the tetragonal (P4₂/nmc) crystal.", "r²SCAN+rVV10": 517.0, "r²SCAN": 477.4, "PBEsol": 439.4, "LDA": 464.2, "one-shot HSE06": 451.7}, {"member": "at its crystal's own lattice", "note": "It has left its phase, as it was cut, and its middle fits the polar orthorhombic (Pca2₁) crystal.", "r²SCAN+rVV10": 534.8, "r²SCAN": 482.3, "PBEsol": 455.2, "LDA": 501.5, "one-shot HSE06": 451.2}, {"member": "at +1.5% biaxial strain", "note": "It has left its phase, as it was cut, and its middle fits the polar orthorhombic (Pca2₁) crystal.", "r²SCAN+rVV10": 557.1, "r²SCAN": 499.3, "PBEsol": 475.4, "LDA": 538.5, "one-shot HSE06": 471.6}, {"member": "with its lattice free", "note": "It has left its phase, as it was cut, and its middle fits the polar orthorhombic (Pca2₁) crystal. DFT relaxed no start in that phase.", "r²SCAN+rVV10": 528.9, "r²SCAN": 476.7, "PBEsol": 449.6, "LDA": 494.7, "one-shot HSE06": 444.9}], "agreement": {"margin": 3.0, "all methods": {"on_each_member's_sign": {"agree": 4, "disagree": 0}, "on_each_pair's_order": {"agree": 4, "disagree": 1, "too_close_to_tell": 1}}, "r²SCAN against r²SCAN+rVV10": {"on_each_member's_sign": {"agree": 4, "disagree": 0}, "on_each_pair's_order": {"agree": 5, "disagree": 0, "too_close_to_tell": 1}, "mean_difference": -50.5, "mean_absolute_difference_as_percent_of_the_mean_size": 9.5, "mean_absolute_difference_in_changes_between_members_as_percent_of_their_mean_size": 43.5}, "PBEsol against r²SCAN+rVV10": {"on_each_member's_sign": {"agree": 4, "disagree": 0}, "on_each_pair's_order": {"agree": 6, "disagree": 0}, "mean_difference": -79.5, "mean_absolute_difference_as_percent_of_the_mean_size": 14.9, "mean_absolute_difference_in_changes_between_members_as_percent_of_their_mean_size": 10.0}, "LDA against r²SCAN+rVV10": {"on_each_member's_sign": {"agree": 4, "disagree": 0}, "on_each_pair's_order": {"agree": 6, "disagree": 0}, "mean_difference": -34.7, "mean_absolute_difference_as_percent_of_the_mean_size": 6.5, "mean_absolute_difference_in_changes_between_members_as_percent_of_their_mean_size": 82.0}, "one-shot HSE06 against r²SCAN+rVV10": {"on_each_member's_sign": {"agree": 4, "disagree": 0}, "on_each_pair's_order": {"agree": 4, "disagree": 1, "too_close_to_tell": 1}, "mean_difference": -79.6, "mean_absolute_difference_as_percent_of_the_mean_size": 14.9, "mean_absolute_difference_in_changes_between_members_as_percent_of_their_mean_size": 48.3}}}, {"quantity": "the film's gap, in eV", "methods_and_checks": ["Single points, in VASP unless another code is named, on r²SCAN+rVV10 structures that the learned potential PET-MAD searched, at 0 K with static nuclei. One-shot HSE06 is HSE06's energy and levels on r²SCAN+rVV10's orbitals, without self-consistency. The crystals' ionisation energies in HSE06, one-shot or self-consistent, against 9 from photoemission on oxides and GaN: 7% off on average (our mark is 10%), and 3 are too large in size; the changes between them are 71% off (mark 50%), and 24 of 27 go the right way. This missed our marks. A search with twice the effort, from another seed, found a lower form, by over 0.02 J/m², in 0 of 40 bare films that keep their phase. The largest gain was 0.00 J/m², or 0% of their mean surface energy. The records give the forms so found, but a film with no such start may have missed as much. One-shot gaps are wider than self-consistent ones by 10% in TiO2, 32% in CeO2, and within 5% of them in our other compounds that had both."], "members": [{"member": "at -1.5% biaxial strain", "note": "It has left its phase, as it was cut, and its middle fits the tetragonal (P4₂/nmc) crystal.", "r²SCAN+rVV10": 4.81, "one-shot HSE06": 6.03}, {"member": "at its crystal's own lattice", "note": "It has left its phase, as it was cut, and its middle fits the polar orthorhombic (Pca2₁) crystal.", "r²SCAN+rVV10": 2.89, "one-shot HSE06": 4.06}, {"member": "at +1.5% biaxial strain", "note": "It has left its phase, as it was cut, and its middle fits the polar orthorhombic (Pca2₁) crystal.", "r²SCAN+rVV10": 2.84, "one-shot HSE06": 4.01}, {"member": "with its lattice free", "note": "It has left its phase, as it was cut, and its middle fits the polar orthorhombic (Pca2₁) crystal. DFT relaxed no start in that phase.", "r²SCAN+rVV10": 2.84, "one-shot HSE06": 4.0}], "agreement": {"margin": 0.05, "one-shot HSE06 against r²SCAN+rVV10": {"on_each_member's_sign": {"agree": 4, "disagree": 0}, "on_each_pair's_order": {"agree": 3, "disagree": 0, "too_close_to_tell": 3}, "mean_difference": 1.18, "mean_absolute_difference_as_percent_of_the_mean_size": 35.3, "mean_absolute_difference_in_changes_between_members_as_percent_of_their_mean_size": 3.0}}}, {"quantity": "the vacuum's level beside the polarisation's negative face, over that beside its positive one, in eV", "methods_and_checks": ["Single points, in VASP unless another code is named, on r²SCAN+rVV10 structures that the learned potential PET-MAD searched, at 0 K with static nuclei. One-shot HSE06 is HSE06's energy and levels on r²SCAN+rVV10's orbitals, without self-consistency. It hasn't been checked against measurements. A search with twice the effort, from another seed, found a lower form, by over 0.02 J/m², in 0 of 40 bare films that keep their phase. The largest gain was 0.00 J/m², or 0% of their mean surface energy. The records give the forms so found, but a film with no such start may have missed as much."], "members": [{"member": "at -1.5% biaxial strain", "note": "It has left its phase, as it was cut, and its middle fits the tetragonal (P4₂/nmc) crystal.", "r²SCAN+rVV10": 0.0, "r²SCAN": 0.0, "PBEsol": 0.0, "LDA": 0.0}, {"member": "at its crystal's own lattice", "note": "It has left its phase, as it was cut, and its middle fits the polar orthorhombic (Pca2₁) crystal.", "r²SCAN+rVV10": 2.26, "r²SCAN": 2.27, "PBEsol": 2.05, "LDA": 2.05}, {"member": "at +1.5% biaxial strain", "note": "It has left its phase, as it was cut, and its middle fits the polar orthorhombic (Pca2₁) crystal.", "r²SCAN+rVV10": 2.1, "r²SCAN": 2.1, "PBEsol": 1.92, "LDA": 1.9}, {"member": "with its lattice free", "note": "It has left its phase, as it was cut, and its middle fits the polar orthorhombic (Pca2₁) crystal. DFT relaxed no start in that phase.", "r²SCAN+rVV10": 2.41, "r²SCAN": 2.41, "PBEsol": 2.18, "LDA": 2.18}], "agreement": {"margin": 0.05, "all methods": {"on_each_member's_sign": {"agree": 3, "disagree": 0, "too_close_to_tell": 1}, "on_each_pair's_order": {"agree": 6, "disagree": 0}}, "r²SCAN against r²SCAN+rVV10": {"on_each_member's_sign": {"agree": 3, "disagree": 0, "too_close_to_tell": 1}, "on_each_pair's_order": {"agree": 6, "disagree": 0}, "mean_difference": 0.0025, "mean_absolute_difference_as_percent_of_the_mean_size": 0.1, "mean_absolute_difference_in_changes_between_members_as_percent_of_their_mean_size": 0.4}, "PBEsol against r²SCAN+rVV10": {"on_each_member's_sign": {"agree": 3, "disagree": 0, "too_close_to_tell": 1}, "on_each_pair's_order": {"agree": 6, "disagree": 0}, "mean_difference": -0.155, "mean_absolute_difference_as_percent_of_the_mean_size": 9.2, "mean_absolute_difference_in_changes_between_members_as_percent_of_their_mean_size": 9.7}, "LDA against r²SCAN+rVV10": {"on_each_member's_sign": {"agree": 3, "disagree": 0, "too_close_to_tell": 1}, "on_each_pair's_order": {"agree": 6, "disagree": 0}, "mean_difference": -0.16, "mean_absolute_difference_as_percent_of_the_mean_size": 9.5, "mean_absolute_difference_in_changes_between_members_as_percent_of_their_mean_size": 9.5}}}]}